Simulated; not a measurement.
{"formula": "TlSbP2Se6", "space_group": "P2_1", "property": "point defect", "of": {"defect": "Se vacancy", "site": ["Se", "2a", 0.086, 0.7041, 0.2254]}, "method": {"name": "DD-RSH-CAM supercell at one k-point, with the atoms held where r²SCAN+rVV10 left them after a search in PBEsol, and corrected for its size", "program": "VASP 6.6.1, with our DFT code for the band gap and the permittivities, and pydefect 0.10.1 for the correction", "known_error": "Seven anion vacancies' levels were 0.2 eV from measured ones on average."}, "notes": ["The remaining notes are on the crystal's structure and ground state.", "The gap in r²SCAN+rVV10 is typically 20 to 30% too narrow, by our tests."], "caution": "Some of these results are doubtful; see the notes after them.", "structure": {"cell": {"a": 6.867, "b": 7.917, "c": 9.946, "beta": 90.57}, "sites": [["Tl", "2a", 0.1873, 0, 0.0028], ["Sb", "2a", 0.3176, 0.7172, 0.4847], ["P", "2a", 0.1943, 0.2945, 0.3213], ["P", "2a", 0.3017, 0.5068, 0.1902], ["Se", "2a", 0.0768, 0.7011, 0.7634], ["Se", "2a", 0.086, 0.7041, 0.2254], ["Se", "2a", 0.1533, 0.4147, 0.5238], ["Se", "2a", 0.3394, 0.4115, 0.9924], ["Se", "2a", 0.4214, 0.0967, 0.3208], ["Se", "2a", 0.4315, 0.0873, 0.6967]], "relaxed_in": "r²SCAN+rVV10", "starting_structure": "a calculated one from the Materials Project"}, "values": {"host_band_gap_eV": 2.17, "stable_charges": [2, 0], "further_charges_may_be_stable": true, "transition_levels": [{"charges": "+2/0", "above_valence_band_eV": 0.34, "below_conduction_band_eV": 1.83}]}, "ground_state": {"method": "r²SCAN+rVV10", "program": "our DFT code", "energy_above_hull_meV_per_atom": 0, "magnetic_order": "none"}, "notes_on_the_results": {"notes": ["Charges from +4 to 0 were calculated, in a supercell of 60 atoms whose images lie 10.5 Å apart. There, at one mean-value k-point, away from Γ, VASP relaxed ten defect structures with PBEsol, and then, with r²SCAN+rVV10, the best at each charge that the defect held. A relaxation stops, often at its first step in the second functional, once it is predicted to gain under 4 meV more in the first or 8 meV in the second, and that gain is counted. One that runs out of steps may have up to 50 meV left. The size correction (after Kumagai and Oba) uses a static permittivity of 14 to 27 by axis. Of three sites it is on the one that is lowest at a charge of +2, by 0.19 and 0.43 eV in PBEsol. Its other charges were started only there, and on another site its levels may differ. Of the six sites that Se has, only three were calculated.", "VASP then ran DD-RSH-CAM on three of the defect's structures and on the perfect cell, with the atoms held. Those are the states that were stable in r²SCAN or might become so, and the hybrid hasn't tested any other charge. The valence-band top is the perfect cell's highest level, moved by r²SCAN's step from its k-point to the true top, and the gap of 2.2 eV is DD-RSH-CAM's by our DFT code. These values leave out spin–orbit coupling, which narrows the ground state's gap by 0.08 eV. DD-RSH-CAM's share of exact exchange falls from 100% at short range to 12% at long range, which is the inverse of the crystal's electronic permittivity, and is half way between at 0.4 Å.", "As the Fermi level rises through the gap, the defect's charge goes from +2 to 0. (+2/0) lies 0.34 eV above the valence-band top and 1.83 eV below the conduction-band bottom. It takes more than one electron at once, but there the charge +1 lies 0.03 eV higher, so near that a negative U isn't shown. No negative state was found to be stable in the gap.", "Counting from the valence-band top, the study from r²SCAN+rVV10's energies, in HSE06's gap of 2.1 eV, has (+2/+1) at 0.22 eV; (+1/0) at 0.25 eV. That puts (+2/+1) 1.85 eV and (+1/0) 1.83 eV below HSE06's conduction-band bottom.", "At a charge of +2, its nearest P (at first 2.18 Å away) moves about 0.45 Å outwards. At a charge of 0, its nearest P (at first 2.18 Å away) moves about 0.4 Å inwards.", "No run was made at a negative charge, since the search stops where PBEsol shows no level of the defect's own for more electrons, so such a state isn't ruled out."]}, "run_times": {"this_property": ["Our DFT code, r²SCAN DFPT permittivity and Born charges with their ground state (20 atoms, 36 k-points, further k-points of its own for the field's response): 72 s on 16 vCPUs (AMD EPYC).", "Our DFT code, RPA@r²SCAN dielectric matrix at one q-point with its ground state (20 atoms, 2 k-points, 2,256 empty bands, 100 eV screening cutoff): 65 s on 16 vCPUs (AMD EPYC).", "Our DFT code, DD-RSH-CAM single point (20 atoms, 24 k-points): 4.3 min on 32 vCPUs (Intel Xeon).", "Our DFT code, DD-RSH-CAM's screened stand-in single point with band energies (20 atoms, 24 k-points, bands at 4 k-points): 5.0 min on 32 vCPUs (Intel Xeon).", "Our DFT code, r²SCAN single point (20 atoms, 24 k-points): 30 s on 4 vCPUs (AMD EPYC).", "Our DFT code, r²SCAN single point (20 atoms, 72 k-points): 20 s on 16 vCPUs (AMD EPYC).", "Our DFT code, r²SCAN single point with band energies, 3 runs (20 atoms, 24 k-points): from 17 s (bands at 20 k-points) to 26 s (bands at 54 k-points) on 16 vCPUs (AMD EPYC), summing to 62 s.", "Our DFT code, r²SCAN single point with band energies (20 atoms, 36 k-points, bands at 4 k-points): 58 s on 4 vCPUs (Intel Xeon).", "Our DFT code, HSE06 single point with band energies (20 atoms, 24 k-points, bands at 4 k-points): 6.2 min on 32 vCPUs (Intel Xeon).", "Our DFT code, r²SCAN DFPT Γ-point phonons, permittivity and Born charges with their ground state (20 atoms, 36 k-points, further k-points of its own for the field's response): 3.2 min on 16 vCPUs (Intel Xeon).", "pydefect, finite-size charge corrections, 13 runs: 2 to 4 s each on 4 vCPUs (AMD EPYC), summing to 38 s.", "Its runs, timed or not, include those on the perfect crystal, and the semilocal search for the defect's structures."]}}